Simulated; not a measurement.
{"formula": "TlAgZrTeSeS", "space_group": "P2_1/m", "property": "optical response and colour of a metal", "method": {"name": "r²SCAN+rVV10", "program": "dft", "known_error": "In our tests on 21 metals, its reflectance near 633 nm missed the measured one by 4 percentage points in the median, but by 19 to 28 in copper, TiN and AuAl₂, and in an earlier test by 38 in VN."}, "notes": ["The spectrum is that of independent particles, without local fields or spin–orbit coupling. The free electrons' damping isn't calculated, but taken as 0.1 eV. The transitions between bands are smeared by 0.1 eV, and their lifetimes, which would smooth peaks and dips, are left out.", "A reflectance is a flat surface's at normal incidence, and the colour is that of its mirror reflection in daylight. They and ε are means over polarisations. The film is free-standing and has that mean ε, and the sunlight is AM1.5G. The sphere is far smaller than the wavelength, and a value for a range is a mean over photon energy.", "The remaining notes are on the crystal's structure and ground state.", "r²SCAN+rVV10 puts Cu's and Ag's filled d levels too high, so such a compound's gap is typically 0.6 to 1.1 eV too narrow, and can close."], "values": {"unscreened_plasma_energy_of_free_electrons_eV": null, "polarisation_of_plasmon_and_onset": "none, as they are those of the mean ε", "lowest_plasmon_eV": null, "interband_onset_eV": null, "reflectance_percent": {"450 nm": 38, "550 nm": 42, "633 nm": 39, "650 nm": 38}, "permittivity_at_633_nm": {"ε1": 17, "ε2": 5.9}, "interband_ε2": {"0.5 eV": 0.7, "0.75 eV": 0.45, "1 eV": 0.61, "1.25 eV": 1.6, "1.5 eV": 3.6, "2 eV": 6.8, "3 eV": 10, "5 eV": 11}, "colour_CIELAB": {"L*": 70, "a*": -3, "b*": 3, "C*": 5}, "sunlight_absorbed_by_an_opaque_piece_percent": 64, "daylight_through_a_10_nm_film_percent": 32, "width_of_hyperbolic_range_eV": 0.0, "absorption_of_a_small_sphere_in_water_um2_per_um3": {"400 to 700 nm": 8.0, "700 to 1350 nm": 0.97}, "mean_interband_ε2_from_800_to_2500_nm": 1.3}, "structure": {"cell": {"a": 8.329, "b": 3.939, "c": 9.866, "beta": 108.87}, "sites": [["Tl", "2e", 0.2322, 0.25, 0.2516], ["Ag", "2e", 0.0723, 0.25, 0.6058], ["Zr", "2e", 0.6755, 0.25, 0.1471], ["Te", "2e", 0.7115, 0.25, 0.4483], ["Se", "2e", 0.1097, 0.25, 0.8792], ["S", "2e", 0.5384, 0.25, 0.8716]], "relaxed_in": "r²SCAN+rVV10", "starting_structure": "a calculated one from the Open Quantum Materials Database"}, "ground_state": {"method": "r²SCAN+rVV10", "program": "dft", "energy_above_hull_meV_per_atom": 12, "magnetic_order": "none"}, "notes_on_the_results": {"notes": ["In this method it is a semimetal, whose few free carriers depend on how the Fermi level is smeared. Their plasma energy comes out about 0.2 eV (0.3 along b, 0.1 at 54° from a and 0.1 at 35° from c), which is too rough to count as a value, and the plasmon gets none either.", "Up to 8 eV, the mean ε₂ of the transitions between bands has local peaks of 14 at 2.4 eV and 11 at 4.8 eV. It is already over 1 at 0.3 eV, the lowest energy that is looked at, so no onset is given. But it falls under 1 higher up. Counting only energies below 5 eV, it stays there longest from 0.37 eV, and that stretch ends at 1.17 eV.", "At 633 nm, depending on the polarisation, the reflectance runs from 34 to 43%, a contrast of 9 points.", "The absorption of a small sphere of it in water has no strong, clear peak between 0.5 and 5 eV, but rises to 44 μm² per μm³ by 5 eV. The sphere's plasmon needs ε₁ near −3.5 and a small ε₂.", "From 4.68 eV to 5.57 eV, ε₁ is negative for one polarisation and positive for another. But to count as hyperbolic it has to be larger in size than ε₂ in both, and no such range is 0.05 eV wide. Within that stretch it comes nearest at 5.28 eV, where ε is −1.3 + 7.8i at 40° from c and 1.7 + 10i at 21° from a."]}, "run_times": {"this_property": ["r²SCAN+rVV10 single point with independent-particle optics (12 atoms, 192 k-points, 177 bands, k·p interpolation between the k-points): 67 s on 16 vCPUs (Intel Xeon)."]}}